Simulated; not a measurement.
{"formula": "CuGaS2", "space_group": "I-42d", "property": "the elastic constants, and the bulk, shear and Young's moduli, in a hybrid", "method": {"name": "small strains in a hybrid, starting from the crystal as relaxed in HSEsol", "program": "dft", "run_in": "HSEsol", "as_run": ["The DFT code strained the relaxed crystal in HSEsol. Its stresses are corrected for a coarse k-mesh by runs of r²SCAN."], "in_general": "The crystal is strained slightly along each independent direction, in the hybrid that relaxed it and its own magnetic order. Each cell's atoms are relaxed on a coarse k-mesh, and r²SCAN's change of stress on a fine one corrects for that, except in a magnetic or correlated insulator, or where a strain nearly closes r²SCAN's gap. The moduli are Hill's means at 0 K. The DFT code relaxes the crystal and each strained cell's atoms, and gives the stresses. Our own scripts combine them and fit the constants."}, "notes": ["The DFT code strained the relaxed crystal in HSEsol. Its stresses are corrected for a coarse k-mesh by runs of r²SCAN."], "structure": {"cell": {"a": 5.297, "c": 10.439}, "sites": [["Cu", "4a", 0, 0, 0], ["Ga", "4b", 0, 0, 0.5], ["S", "8d", 0.2526, 0.25, 0.125]], "relaxed_in": "HSEsol", "starting_structure": "a measured one from the Crystallography Open Database"}, "values": {"bulk_modulus_in_GPa": 89, "shear_modulus_in_GPa": 39, "Young's_modulus_in_GPa": 103}, "notes_on_the_results": {"notes": ["Elastic constants in GPa (atoms relaxed under strains of about 1%, x along a and y in the plane of a and b): C₁₁ = 120, C₁₂ = 71.0, C₁₃ = 73.3, C₃₃ = 124, C₄₄ = 54.3, C₆₆ = 54.4.", "A polycrystal, by Hill's mean: bulk modulus 88.8 GPa, shear modulus 39.4 GPa, Young's modulus 103 GPa, Poisson's ratio 0.31.", "Held at the hybrid's lattice and not its own, and with its atoms relaxed, r²SCAN gives a bulk modulus of 92.2 GPa and a shear modulus of 39.5 GPa."]}, "run_times": {"this_calculation": ["r²SCAN relaxation in a fixed cell for the elastic constants, 3 runs (8 atoms, 147 k-points): from 21 s (3 steps) to 42 s (5 steps) on 4 vCPUs (AMD EPYC), summing to 98 s.", "r²SCAN relaxation in a fixed cell for the elastic constants, 2 runs (8 atoms, 147 k-points, 5 steps): 14 to 23 s each on 16 vCPUs (AMD EPYC).", "HSEsol relaxation in a fixed cell for the elastic constants, 4 runs (8 atoms, 32 k-points): from 46 s (3 steps) to 87 s (4 steps) on 16 vCPUs (AMD EPYC), summing to 4.3 min.", "r²SCAN single point for the elastic constants, 8 runs (8 atoms): from 3 s (32 k-points) to 8 s (147 k-points) on 4 vCPUs (AMD EPYC), summing to 40 s.", "Together these used 87 vCPU-minutes."]}}